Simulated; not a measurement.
{"material": "amorphous Si₄₇Al₃₂B₂₁ oxynitride with 5% N", "family": "silicate glasses and oxynitrides", "design": {"base": "Si", "second": "B", "second_percent": 21, "third": "Al", "third_percent": 32, "fourth": null, "fourth_percent": 0, "nitrogen": 5}, "nominal_atomic_percent": {"Al": 11.88, "B": 7.8, "N": 3.14, "O": 59.72, "Si": 17.45}, "method": "The learned potential PET-MAD-S 1.6 cooled 6 melts of about 97 atoms (starting temperature 4000 to 4400 K) at 110 to 120 K/ps, with its pressure corrected to DFT's, to 45% of their starting temperature, and then to 300 K in a few ps. r²SCAN+rVV10 then relaxed each glass's atoms and volume at 0 K. Springs kept the hot anions from pairing. So fast a quench leaves more disorder than a real glass has, and the composition may really crystallise or unmix. VASP then calculated the cells in r²SCAN+rVV10 at one k-point, without spin. A cell counts as relaxed if no force is over 0.15 eV/Å. A learned potential proposes how the ions follow a strain or a field, and directions in which it slides are pinned. That can leave one cell's modulus a fifth too high. The moduli are Voigt's averages, an upper bound. Neighbours are counted within 1.32 times the cation's usual distance to its three nearest anions, and their means are over the cations. The mean bond length averages each kind of bond's median. The formation energy is from the elements' crystals and molecules, whose runs had their own cutoff and k-meshes, with no correction. The electrons' responses are plain r²SCAN's. The spectrum is of independent electrons on a finer mesh, with the empty bands raised by HSE06's shift. Tauc's line is fitted where α is 30,000 to 200,000 per cm, and no gap is given where it ends well below the cells' lowest transitions. The index is at 633 nm, from ε∞ in a finite field, with that spectrum's dispersion.", "check_against_measurements": {"summary": "Against measurements on dense films and bulk glasses of oxides and oxynitrides, this method's mean error, and its root-mean-square error in a change, were: density 1% low and 5% (45 cases); Young's modulus 18% low and 21% (29 cases); index 1% high and 3% (34 cases); dielectric constant κ 3% low and 37% (76 cases); Tauc gap 13% low and 23% (31 cases, and 1 with no value). Over amorphous materials of all sorts, they were 1% high and 2% for 50 bond lengths, and 1% high and 13% for 53 coordination numbers. No formation energy or thermal conductivity was compared.", "properties": {"density": {"bar": "met", "least_change_taken_as_resolved": "12%"}, "Young's modulus": {"bar": "missed, with an error in a change of 21% (23% among films), against a bar of 11% and 64% for predicting no change", "least_change_taken_as_resolved": "26%"}, "refractive index": {"bar": "missed, with an error in a change of 4.1% among films, against a bar of 3.5% and 19% for predicting no change", "least_change_taken_as_resolved": "7%"}, "dielectric constant κ": {"bar": "missed, with an error in a change of 37% (45% among films), against a bar of 15% and 90% for predicting no change", "least_change_taken_as_resolved": "57%"}, "Tauc gap": {"bar": "missed, with an error in a change of 23%, against a bar of 9% and 39% for predicting no change", "least_change_taken_as_resolved": "26%"}, "mean bond length": {"bar": "missed, with an error in a change of 2.7% among films, against a bar of 2% and 22% for predicting no change", "least_change_taken_as_resolved": "4%"}, "mean coordination number": {"bar": "missed, with an error in a change of 13% (15% among films), against a bar of 10% and 69% for predicting no change", "least_change_taken_as_resolved": "17%"}}}, "density_g_per_cm3": {"mean": 2.408, "standard_error": 0.043, "cells": 6}, "youngs_modulus_gpa": {"mean": 76.841, "standard_error": 4.295, "cells": 6}, "refractive_index": {"mean": 1.536, "standard_error": 0.012, "cells": 4}, "static_dielectric_constant": {"mean": 4.841, "standard_error": 0.097, "cells": 4}, "tauc_gap_ev": {"mean": 6.567, "standard_error": 0.118, "cells": 4}, "mean_coordination": {"mean": 3.87, "standard_error": 0.027, "cells": 6}, "mean_bond_length_angstrom": {"mean": 1.643, "standard_error": 0.004, "cells": 6}, "formation_energy_ev_per_atom": {"mean": -2.809, "standard_error": 0.005, "cells": 6}, "reuss_lower_bound_on_youngs_modulus_gpa": 68.682, "neighbours": {"Al": {"N": {"number": 0.188, "median_distance_angstrom": 1.835}, "O": {"number": 4.043, "median_distance_angstrom": 1.783}}, "B": {"N": {"number": 0.289, "median_distance_angstrom": 1.435}, "O": {"number": 2.689, "median_distance_angstrom": 1.373}}, "N": {"Al": {"number": 0.722, "median_distance_angstrom": 1.835}, "B": {"number": 0.722, "median_distance_angstrom": 1.435}, "Si": {"number": 1.5, "median_distance_angstrom": 1.704}}, "O": {"Al": {"number": 0.802, "median_distance_angstrom": 1.783}, "B": {"number": 0.348, "median_distance_angstrom": 1.373}, "Si": {"number": 1.101, "median_distance_angstrom": 1.622}}, "Si": {"N": {"number": 0.265, "median_distance_angstrom": 1.704}, "O": {"number": 3.755, "median_distance_angstrom": 1.622}}}, "spectrum": {"note": "Near and below the gap it includes the defect states that so fast a quench leaves.", "photon_energy_ev": [5.6, 6.1, 6.6, 7.1, 7.6, 8.1, 8.6, 9.1, 9.6], "epsilon_2": [0.001, 0.011, 0.032, 0.075, 0.182, 0.437, 0.62, 0.924, 1.186]}, "notes_on_the_results": {"remarks": ["HSE06's highest filled and lowest empty levels at Γ, which may be a defect's, lie 5.73, 5.76, 5.08, 5.79 eV apart in the cells. It puts the six levels on each side of the gap 1.07 eV further apart, on average, than r²SCAN does.", "Tauc's line is fitted to the cells' mean r²SCAN spectrum of independent electrons, raised by that much, where α is 30,000 to 200,000 cm⁻¹. α first reaches 10,000 cm⁻¹ at 6.90 eV and 100,000 cm⁻¹ at 8.15 eV.", "The cells' own indices are 1.551, 1.555, 1.500, 1.537, and those cells' mean density is 2.383 g/cm³."]}, "run_times": ["melt and quench on the learned potential PET-MAD-S 1.6 (with VASP's single points, to correct its pressure), 6 runs (97 atoms): 5,519 to 5,736 s each on 4 vCPUs (AMD EPYC).", "r²SCAN+rVV10 relaxation in VASP, 6 runs (97 atoms): 286 to 665 s each on 16 vCPUs (AMD EPYC).", "r²SCAN response to a field in VASP, 4 runs (97 atoms): 571 to 1,305 s each on 16 vCPUs (AMD EPYC, Intel Xeon).", "r²SCAN+rVV10 force constants in VASP, 4 runs (97 atoms): 421 to 651 s each on 16 vCPUs (AMD EPYC).", "r²SCAN+rVV10 elastic constants in VASP, 6 runs (97 atoms): 509 to 1,043 s each on 16 vCPUs (AMD EPYC, Intel Xeon).", "HSE06 levels in VASP, 4 runs (97 atoms): 63 to 171 s each on 16 vCPUs (AMD EPYC, Intel Xeon).", "r²SCAN optical spectrum in VASP, 4 runs (97 atoms): 450 to 712 s each on 16 vCPUs (AMD EPYC).", "r²SCAN response to a field in VASP (again, by damped steps, as the Born charges had missed their sum rule), 2 runs (97 atoms): 2,014 to 2,084 s each on 16 vCPUs (AMD EPYC)."]}